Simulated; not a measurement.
{"formula": "AgTcF6", "space_group": "R-3", "property": "magnetic moments under pressure", "method": {"name": "r²SCAN, from cells of slightly less and more volume with the shape and atoms relaxed, at 0 K", "program": "dft", "known_error": "In our tests of r²SCAN on three strongly magnetic metals, the net moment's fall with pressure was within 12% of the measured one in two of them, but three times too small in YFe₂, and in 29 crystals whose d ln m/d ln V was 1 or more, another meta-GGA found no magnetic order in half, and typically differed by a factor of two in the rest."}, "notes": ["The remaining notes are on the crystal's structure and ground state.", "Without a U, r²SCAN can turn an insulating oxide or halide with moments into a metal.", "r²SCAN can give a metal moments that are too large, or that the real one lacks, and can choose the wrong order."], "caution": "The crystal's structure or ground state is in some doubt; see the notes after the results.", "structure": {"cell": {"a": 5.19, "c": 14.754}, "sites": [["Ag", "3a", 0, 0, 0], ["Tc", "3b", 0, 0, 0.5], ["F", "18f", 0.017, 0.3064, 0.4258]], "relaxed_in": "r²SCAN", "starting_structure": "a guess, made by putting other elements into another crystal's structure, and relaxing or resizing it with learned potentials"}, "values": {"log_moment_slope_with_log_volume": -0.28, "hydrostatic_bulk_modulus_GPa": 20.5}, "ground_state": {"method": "r²SCAN", "program": "dft", "energy_above_hull_meV_per_atom": 0, "magnetic_order": "ferromagnetic"}, "notes_on_the_results": {"notes": ["With 2% less and more volume (steps of 0.02 in ln V), and the shape and atoms relaxed, in the same magnetic order, the pressure changes by +0.44 and −0.38 GPa, which is a bulk modulus of 20.5 GPa. Each 1% of volume changes a by 0.43% and c by 0.13%.", "The integral of the spin density's size, which is 0.32 μB per atom, changes by +0.54% when squeezed and by −0.57% when stretched, so d ln m/d ln V is −0.28. The net moment doesn't change.", "The remaining notes are on the crystal's structure and ground state.", "Learned potentials relaxed some other structures of this formula and put them higher, and DFT didn't calculate them, so one may still be lower.", "The Tc ions lie on a symmetry axis and, by a rough count from the net moment, may have their d level partly filled. Uniform strains that split it led to no clearly lower state, but no run started from a Jahn–Teller distortion that alternates from ion to ion. So r²SCAN could have missed a gap that needs such a distortion, or an order of the orbitals or charges."]}, "run_times": {"this_property": ["r²SCAN relaxation in a fixed cell, 7 runs (8 atoms, 800 k-points, spin-polarised): from 8 s (1 step) to 73 s (4 steps) on 16 vCPUs, summing to 2.6 min."]}}